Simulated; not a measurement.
{"formula": "HgP2", "space_group": "P6_3/mmc", "property": "electric field gradients and quadrupole couplings", "method": {"name": "r²SCAN+rVV10", "program": "dft", "known_error": "These runs use's own PAW data, which differ from the ground state's."}, "notes": ["The gradients are for atoms at rest. Vzz is the tensor's principal value of largest size. A coupling is the size of eQVzz/h, for the isotope's tabulated quadrupole moment Q (Stone, IAEA, INDC(NDS)-0833, 2021).", "Spin–orbit coupling is left out, which can move the gradients at and beside Hg. In our tests it moved some heavy elements' by next to nothing, and Bi's in Bi₂Se₃ by over half.", "We haven't compared a gradient at Hg with measurement, so the known error doesn't cover it."], "caution": "The crystal's structure or ground state is in some doubt; see the notes after the results.", "structure": {"cell": {"a": 3.264, "c": 14.633}, "sites": [["Hg", "2b", 0, 0, 0.25], ["P", "4f", "1/3", "2/3", 0.042]], "relaxed_in": "r²SCAN+rVV10", "starting_structure": "a calculated one from the Alexandria database"}, "values": {"sites": {"Hg": {"Vzz_1e21_V_per_m2": 8.22, "asymmetry": 0.0, "Vzz_axis": "along c", "isotope": "201Hg", "quadrupole_coupling_size_MHz": 76.9, "highest_NQR_line_MHz": 38.5}, "P": {"Vzz_1e21_V_per_m2": -5.88, "asymmetry": 0.0}}}, "ground_state": {"method": "r²SCAN+rVV10", "program": "dft", "energy_above_hull_meV_per_atom": 38, "magnetic_order": "none"}, "notes_on_the_results": {"notes": ["The remaining notes are on the crystal's structure and ground state.", "Another structure of this formula, one built by analogy with a form of CdP₂, in space group Pna2_1, lies 34 meV per atom below the crystal.", "In r²SCAN+rVV10, a gap as narrow as this crystal's is often half the real one, or less."]}, "run_times": {"this_property": ["r²SCAN+rVV10 single point with electric field gradients (6 atoms, 432 k-points): 6 s on 4 vCPUs (Intel Xeon)."]}}